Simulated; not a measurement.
{"material": "P-6m2 MoP(10-11) on Cmcm V₂B₃(010)", "family": "joints between two conductors", "design": {"substrate": "V2B3", "film": "MoP", "fit": 1}, "method": "One abrupt interface between two stoichiometric slabs in vacuum, at 0 K, with the film strained to the substrate. Indices are on the axes of each space group's standard setting. Each crystal was relaxed beforehand in r²SCAN+rVV10 in VASP. The learned potential PET-MAD ranked its faces and endings, and with D3 chose the arrangement, and but for magnetic metals and some other magnets set the film's thinning and inner displacements and each slab's far face, which DFT holds as they are. r²SCAN+rVV10 in our DFT code (PAW, 480 eV, dipole correction) relaxed up to 6 Å on each side of the interface, and the same atoms of each slab alone, for up to three pairs of endings. The values are those of the pair with the highest work of separation less the cost of its two cuts, which is the potential's less what the bare slabs gain in DFT.", "check_against_measurements": {"summary": "The works were compared with published values for 30 pairs. The 6 pairs of solid elements, whose values rest on estimated surface energies, were 0.27 J/m² off (root mean square), but the 24 of a metal on a carbide, nitride or boride, mostly measured as liquid drops and then raised by 28% (the median by which the solid metals' calculated surface energies exceed their liquids' measured surface tensions), were 1.3 J/m² too high on average, and their differences hardly beat predicting none (1.15 against 1.26 J/m²). The work functions of 41 faces, nearly all of elements, were 0.31 eV off, and 0.11 eV too low on average. Works between other compounds, and the distance, are unchecked. About a fifth of the library was added after this comparison: most of its magnets, ordered alloys and semimetals, every crystal of over 24 atoms, and those with Pr, Nd or a noble gas.", "properties": {"work of separation": {"bar": "missed, with an error in a change of 1.18 J/m², against a bar of 0.45 and 1.44 for predicting no change", "least_change_taken_as_resolved": "1.45 J/m²"}, "contact potential": {"bar": "missed, with an error in a change of 0.41 eV, against a bar of 0.30 and 0.82 for predicting no change", "least_change_taken_as_resolved": "0.45 eV"}}}, "warnings": ["Nothing tests how far the two crystals would react in time, or whether this interface could be grown. Other faces, endings or oxygen contents can give very different values."], "substrate": {"formula": "V2B3", "space_group": "Cmcm", "lattice_lengths_A": [3.02, 18.328, 2.968], "face": "(010)", "cells_in_the_ending": 1, "outer_planes_before_relaxing": "V, B at 0.7 Å, B at 1.6 Å, V at 2.5 Å", "on_the_relaxed_bare_face": "each element's outermost atom lies at a depth of 0.0 Å for V and 0.6 Å for B", "bare_work_function_eV": 4.13}, "film": {"formula": "MoP", "space_group": "P-6m2", "lattice_lengths_A": [3.229, 3.229, 3.18], "face": "(10-11)", "cells_in_the_ending": 1, "outer_planes_before_relaxing": "Mo, P at 0.4 Å, Mo at 2.1 Å, P at 2.5 Å", "on_the_relaxed_bare_face": "each element's outermost atom lies at a depth of 0.0 Å for P and 0.0 Å for Mo", "note": "The lattice lengths are the unstrained crystal's, and the bare levels the strained film's.", "bare_work_function_eV": 4.47}, "fit": "5 cells of MoP(10-11) on 8 of V₂B₃(010), with [1-10-1] along [102], in 71.7 Å² and 220 atoms; the film is strained by +4.8% and +0.1% in the plane and −1.1% along its normal", "values": {"work_of_separation_J_per_m2": 4.98, "shortest_distance_across_A": 2.34, "contact_potential_eV": 0.34}, "standard_errors": {}, "definitions": {"work_of_separation_J_per_m2": "The energy to part the interface into two relaxed slabs, with the film still strained.", "shortest_distance_across_A": "The shortest distance between an atom of the substrate and one of the film.", "contact_potential_eV": "The film's work function less the substrate's, on the bare faces that join."}, "search": ["the learned potential PET-MAD, with D3's dispersion, relaxed 32 placings, and has a work of separation of 5.13 J/m² for this one", "V₂B₃ ends, before relaxing and in one cell of its face, in V, B at 0.7 Å, B at 1.6 Å, V at 2.5 Å", "MoP ends, before relaxing and in one cell of its face, in Mo, P at 0.4 Å, Mo at 2.1 Å, P at 2.5 Å"], "other_endings": [], "bonding": "shortest distance across 2.34 Å (P–V, the film's atom first); contacts within 1.17 times their covalent radii and 0.7 Å of both atoms' shortest: P–V 9.8 per nm² at 2.34–2.77 Å, Mo–V 16.7 per nm² at 2.48–2.99 Å, Mo–B 5.6 per nm² at 2.48–2.78 Å", "structure": {"cell_A": [[5.936, 3.02, 0.0], [-5.936, 9.061, 0.0], [0.0, 0.0, 43.2]], "symbols": "V B B V B B V B B V V B B V B B V B B V V B B V B B V B B V V B B V B B V B B V V B B V B B V B B V V B B V B B V B B V V B B V B B V B B V V B B V B B V B B V V B B V B B V B B V V B B V B B V B B V V B B V B B V B B V V B B V B B V B B V V B B V B B V B B V V B B V B B V B B V V B B V B B V B B V V B B V B B V B B V P Mo P Mo P Mo P Mo P Mo P Mo P Mo P Mo P Mo P Mo P Mo P Mo P Mo P Mo P Mo P Mo P Mo P Mo P Mo P Mo P Mo P Mo P Mo P Mo P Mo P Mo P Mo P Mo P Mo P Mo", "substrate_atoms": 160, "positions_from_the_learned_potential_A": [[-2.22, 7.55, 7.04], [-0.74, 6.04, 7.55], [-2.23, 9.06, 8.52], [-0.74, 7.55, 9.42], [-2.23, 9.06, 10.25], [-0.74, 6.04, 11.11], [-2.23, 7.55, 11.97], [-0.74, 9.06, 12.83], [-2.23, 9.06, 13.77], [-0.74, 7.55, 14.43], [-2.23, 9.06, 16.08], [-0.74, 7.55, 16.74], [-2.23, 7.55, 17.68], [-0.74, 9.06, 18.54], [-2.22, 7.55, 19.4], [-0.74, 7.55, 20.26], [-2.23, 6.05, 21.1], [-0.75, 7.55, 22.0], [-2.26, 7.58, 22.88], [-0.8, 6.06, 23.59], [-2.22, 10.57, 7.04], [-0.74, 9.06, 7.55], [3.71, 3.02, 8.52], [-0.74, 10.57, 9.42], [3.71, 3.02, 10.25], [-0.74, 9.06, 11.11], [-2.23, 10.57, 11.97], [5.19, 3.02, 12.83], [3.71, 3.02, 13.77], [-0.74, 10.57, 14.43], [3.71, 3.02, 16.08], [-0.74, 10.57, 16.74], [-2.23, 10.57, 17.68], [5.19, 3.02, 18.54], [-2.23, 10.57, 19.39], [-0.75, 10.56, 20.25], [-2.23, 9.06, 21.11], [-0.77, 10.55, 21.98], [-2.24, 10.56, 22.97], [-0.77, 9.04, 23.56], [0.74, 1.51, 7.04], [-3.71, 9.06, 7.55], [0.74, 3.02, 8.52], [2.23, 1.51, 9.42], [0.74, 3.02, 10.25], [-3.71, 9.06, 11.11], [0.74, 1.51, 11.97], [2.23, 3.02, 12.83], [0.74, 3.02, 13.77], [2.23, 1.51, 14.43], [0.74, 3.02, 16.08], [2.23, 1.51, 16.74], [0.74, 1.51, 17.68], [2.23, 3.02, 18.54], [0.75, 1.51, 19.39], [2.23, 1.51, 20.25], [-5.2, 9.06, 21.07], [2.24, 1.53, 21.99], [0.74, 1.54, 22.8], [-3.82, 9.06, 23.56], [0.74, 4.53, 7.04], [2.23, 3.01, 7.55], [0.74, 6.04, 8.52], [2.23, 4.53, 9.42], [0.74, 6.04, 10.25], [2.23, 3.02, 11.11], [0.74, 4.53, 11.97], [2.23, 6.04, 12.83], [0.74, 6.04, 13.77], [2.23, 4.53, 14.43], [0.74, 6.04, 16.08], [2.23, 4.53, 16.74], [0.74, 4.53, 17.68], [2.23, 6.04, 18.54], [0.74, 4.54, 19.39], [2.23, 4.53, 20.25], [0.75, 3.04, 21.09], [2.23, 4.53, 21.98], [0.74, 4.56, 22.93], [2.25, 3.05, 23.59], [0.74, 7.55, 7.04], [2.23, 6.04, 7.55], [0.74, 9.06, 8.52], [2.23, 7.55, 9.42], [0.74, 9.06, 10.25], [2.23, 6.04, 11.11], [0.74, 7.55, 11.97], [-3.71, 6.04, 12.83], [0.74, 9.06, 13.77], [2.23, 7.55, 14.43], [0.74, 9.06, 16.08], [2.23, 7.55, 16.74], [0.74, 7.55, 17.68], [-3.71, 6.04, 18.54], [0.74, 7.55, 19.4], [2.22, 7.55, 20.25], [0.74, 6.04, 21.12], [2.22, 7.54, 21.99], [0.75, 7.54, 22.95], [2.27, 6.01, 23.55], [0.74, 10.57, 7.04], [-3.71, 6.04, 7.55], [-5.19, 9.06, 8.52], [-3.71, 7.55, 9.42], [-5.19, 9.06, 10.25], [-3.71, 6.04, 11.11], [0.74, 10.57, 11.97], [-3.71, 9.06, 12.83], [-5.19, 9.06, 13.77], [-3.71, 7.55, 14.43], [-5.19, 9.06, 16.08], [-3.71, 7.55, 16.74], [0.74, 10.57, 17.68], [-3.71, 9.06, 18.54], [0.74, 10.56, 19.39], [-3.71, 7.55, 20.24], [0.74, 9.05, 21.1], [-3.72, 7.56, 21.97], [0.73, 10.52, 22.81], [-3.66, 6.02, 23.55], [3.71, 4.53, 7.04], [5.2, 3.01, 7.55], [3.71, 6.04, 8.52], [-0.74, 1.51, 9.42], [3.71, 6.04, 10.25], [5.19, 3.02, 11.11], [3.71, 4.53, 11.97], [-0.74, 3.02, 12.83], [3.71, 6.04, 13.77], [-0.74, 1.51, 14.43], [3.71, 6.04, 16.08], [-0.74, 1.51, 16.74], [3.71, 4.53, 17.68], [-0.74, 3.02, 18.54], [3.71, 4.53, 19.39], [-0.74, 1.51, 20.23], [3.71, 3.02, 21.1], [-0.74, 1.52, 21.95], [3.75, 4.53, 22.88], [5.23, 3.01, 23.5], [-2.22, 4.53, 7.04], [-0.74, 3.01, 7.55], [-2.23, 6.04, 8.52], [-0.74, 4.53, 9.42], [-2.23, 6.04, 10.25], [-0.74, 3.02, 11.11], [-2.23, 4.53, 11.97], [-0.74, 6.04, 12.83], [-2.23, 6.04, 13.77], [-0.74, 4.53, 14.43], [-2.23, 6.04, 16.08], [-0.74, 4.53, 16.74], [-2.23, 4.53, 17.68], [-0.74, 6.04, 18.54], [-2.23, 4.53, 19.4], [-0.74, 4.54, 20.25], [3.72, 6.04, 21.09], [-0.72, 4.55, 21.98], [-2.21, 4.5, 22.82], [-0.69, 3.02, 23.53], [0.11, 1.21, 36.16], [-3.39, 9.41, 35.68], [-4.6, 8.13, 34.06], [0.12, 1.24, 33.71], [4.88, 2.96, 32.0], [-4.61, 8.14, 31.64], [1.33, 0.8, 29.91], [4.91, 2.95, 29.58], [-3.37, 7.7, 27.9], [1.35, 0.8, 27.49], [0.29, 11.59, 25.6], [-2.2, 10.66, 25.42], [1.3, 4.23, 36.16], [3.73, 3.37, 35.68], [2.52, 2.09, 34.06], [1.3, 4.26, 33.71], [0.13, 2.96, 32.0], [2.51, 2.1, 31.64], [2.52, 3.82, 29.92], [0.14, 2.95, 29.58], [-2.2, 10.72, 27.83], [2.51, 3.79, 27.53], [1.29, 2.46, 25.69], [4.71, 4.64, 25.53], [-2.26, 7.25, 36.16], [0.17, 6.39, 35.68], [-1.04, 5.11, 34.06], [-2.26, 7.28, 33.71], [-3.43, 5.98, 32.0], [-1.05, 5.12, 31.64], [-1.04, 6.84, 29.92], [-3.4, 5.98, 29.59], [0.15, 4.66, 27.86], [-1.0, 6.81, 27.53], [-2.18, 5.49, 25.62], [1.28, 7.67, 25.48], [2.48, 7.25, 36.16], [-1.01, 3.37, 35.68], [3.71, 5.11, 34.06], [2.49, 7.28, 33.71], [1.32, 5.98, 32.0], [3.7, 5.12, 31.64], [-2.24, 3.82, 29.93], [1.35, 5.97, 29.58], [-1.04, 1.66, 27.88], [-2.23, 3.84, 27.51], [2.47, 5.56, 25.84], [0.24, 4.61, 25.47], [-1.08, 10.27, 36.16], [1.36, 9.41, 35.68], [0.15, 8.13, 34.06], [-1.07, 10.3, 33.71], [-2.24, 9.0, 32.0], [0.14, 8.14, 31.64], [0.15, 9.87, 29.92], [-2.21, 9.01, 29.58], [1.34, 7.72, 27.87], [0.21, 9.91, 27.51], [-0.96, 8.59, 25.85], [-3.19, 7.71, 25.56]], "relaxed_positions_A": [[-2.22, 7.55, 7.04], [-0.74, 6.04, 7.55], [-2.23, 9.06, 8.52], [-0.74, 7.55, 9.42], [-2.23, 9.06, 10.25], [-0.74, 6.04, 11.11], [-2.23, 7.55, 11.97], [-0.74, 9.06, 12.83], [-2.23, 9.06, 13.77], [-0.74, 7.55, 14.43], [-2.23, 9.06, 16.08], [-0.74, 7.55, 16.74], [-2.23, 7.55, 17.68], [-0.74, 9.06, 18.54], [-2.22, 7.55, 19.41], [-0.74, 7.55, 20.28], [-2.22, 6.05, 21.13], [-0.74, 7.55, 22.03], [-2.26, 7.6, 22.93], [-0.79, 6.05, 23.62], [-2.22, 10.57, 7.04], [-0.74, 9.06, 7.55], [3.71, 3.02, 8.52], [-0.74, 10.57, 9.42], [3.71, 3.02, 10.25], [-0.74, 9.06, 11.11], [-2.23, 10.57, 11.97], [5.19, 3.02, 12.83], [3.71, 3.02, 13.77], [-0.74, 10.57, 14.43], [3.71, 3.02, 16.08], [-0.74, 10.57, 16.74], [-2.23, 10.57, 17.68], [5.19, 3.02, 18.54], [-2.23, 10.57, 19.4], [-0.75, 10.56, 20.27], [-2.23, 9.06, 21.12], [-0.76, 10.55, 22.01], [-2.23, 10.56, 23.0], [-0.75, 9.04, 23.59], [0.74, 1.51, 7.04], [-3.71, 9.06, 7.55], [0.74, 3.02, 8.52], [2.23, 1.51, 9.42], [0.74, 3.02, 10.25], [-3.71, 9.06, 11.11], [0.74, 1.51, 11.97], [2.23, 3.02, 12.83], [0.74, 3.02, 13.77], [2.23, 1.51, 14.43], [0.74, 3.02, 16.08], [2.23, 1.51, 16.74], [0.74, 1.51, 17.68], [2.23, 3.02, 18.54], [0.75, 1.51, 19.4], [2.23, 1.51, 20.28], [-5.2, 9.05, 21.1], [2.24, 1.53, 22.02], [0.74, 1.53, 22.85], [-3.81, 9.05, 23.59], [0.74, 4.53, 7.04], [2.23, 3.01, 7.55], [0.74, 6.04, 8.52], [2.23, 4.53, 9.42], [0.74, 6.04, 10.25], [2.23, 3.02, 11.11], [0.74, 4.53, 11.97], [2.23, 6.04, 12.83], [0.74, 6.04, 13.77], [2.23, 4.53, 14.43], [0.74, 6.04, 16.08], [2.23, 4.53, 16.74], [0.74, 4.53, 17.68], [2.23, 6.04, 18.54], [0.75, 4.54, 19.4], [2.23, 4.53, 20.28], [0.75, 3.03, 21.11], [2.23, 4.53, 22.01], [0.75, 4.56, 22.97], [2.23, 3.04, 23.63], [0.74, 7.55, 7.04], [2.23, 6.04, 7.55], [0.74, 9.06, 8.52], [2.23, 7.55, 9.42], [0.74, 9.06, 10.25], [2.23, 6.04, 11.11], [0.74, 7.55, 11.97], [-3.71, 6.04, 12.83], [0.74, 9.06, 13.77], [2.23, 7.55, 14.43], [0.74, 9.06, 16.08], [2.23, 7.55, 16.74], [0.74, 7.55, 17.68], [-3.71, 6.04, 18.54], [0.74, 7.54, 19.41], [2.22, 7.55, 20.27], [0.74, 6.04, 21.13], [2.22, 7.53, 22.01], [0.75, 7.53, 22.99], [2.27, 6.0, 23.58], [0.74, 10.57, 7.04], [-3.71, 6.04, 7.55], [-5.19, 9.06, 8.52], [-3.71, 7.55, 9.42], [-5.19, 9.06, 10.25], [-3.71, 6.04, 11.11], [0.74, 10.57, 11.97], [-3.71, 9.06, 12.83], [-5.19, 9.06, 13.77], [-3.71, 7.55, 14.43], [-5.19, 9.06, 16.08], [-3.71, 7.55, 16.74], [0.74, 10.57, 17.68], [-3.71, 9.06, 18.54], [0.74, 10.56, 19.4], [-3.71, 7.55, 20.26], [0.74, 9.05, 21.12], [-3.71, 7.55, 21.99], [0.73, 10.51, 22.85], [-3.68, 6.02, 23.59], [3.71, 4.53, 7.04], [5.2, 3.01, 7.55], [3.71, 6.04, 8.52], [-0.74, 1.51, 9.42], [3.71, 6.04, 10.25], [5.19, 3.02, 11.11], [3.71, 4.53, 11.97], [-0.74, 3.02, 12.83], [3.71, 6.04, 13.77], [-0.74, 1.51, 14.43], [3.71, 6.04, 16.08], [-0.74, 1.51, 16.74], [3.71, 4.53, 17.68], [-0.74, 3.02, 18.54], [3.71, 4.53, 19.4], [-0.74, 1.51, 20.26], [3.71, 3.01, 21.13], [-0.74, 1.52, 21.98], [3.74, 4.51, 22.93], [5.23, 3.02, 23.55], [-2.22, 4.53, 7.04], [-0.74, 3.01, 7.55], [-2.23, 6.04, 8.52], [-0.74, 4.53, 9.42], [-2.23, 6.04, 10.25], [-0.74, 3.02, 11.11], [-2.23, 4.53, 11.97], [-0.74, 6.04, 12.83], [-2.23, 6.04, 13.77], [-0.74, 4.53, 14.43], [-2.23, 6.04, 16.08], [-0.74, 4.53, 16.74], [-2.23, 4.53, 17.68], [-0.74, 6.04, 18.54], [-2.22, 4.53, 19.41], [-0.73, 4.54, 20.27], [3.72, 6.04, 21.11], [-0.72, 4.55, 22.01], [-2.21, 4.5, 22.86], [-0.7, 3.0, 23.56], [0.05, 1.22, 36.23], [-3.45, 9.42, 35.74], [-4.66, 8.14, 34.13], [0.06, 1.25, 33.78], [4.82, 2.97, 32.06], [-4.67, 8.15, 31.71], [1.3, 0.8, 29.97], [4.88, 2.96, 29.64], [-3.37, 7.7, 27.94], [1.34, 0.79, 27.53], [0.32, 11.59, 25.64], [-2.16, 10.67, 25.48], [1.24, 4.24, 36.23], [3.68, 3.38, 35.74], [2.46, 2.1, 34.13], [1.25, 4.27, 33.78], [0.07, 2.97, 32.06], [2.46, 2.11, 31.71], [2.49, 3.82, 29.97], [0.12, 2.96, 29.64], [-2.19, 10.72, 27.88], [2.52, 3.79, 27.57], [1.34, 2.46, 25.75], [4.7, 4.64, 25.54], [-2.32, 7.26, 36.23], [0.12, 6.4, 35.74], [-1.1, 5.12, 34.13], [-2.31, 7.29, 33.78], [-3.49, 5.99, 32.06], [-1.11, 5.13, 31.71], [-1.07, 6.84, 29.97], [-3.43, 5.98, 29.65], [0.15, 4.66, 27.92], [-1.0, 6.79, 27.57], [-2.16, 5.48, 25.66], [1.3, 7.69, 25.53], [2.43, 7.26, 36.23], [-1.07, 3.38, 35.74], [3.65, 5.12, 34.13], [2.44, 7.29, 33.78], [1.26, 5.99, 32.06], [3.64, 5.13, 31.71], [-2.27, 3.82, 29.98], [1.33, 5.98, 29.64], [-1.04, 1.66, 27.93], [-2.22, 3.84, 27.56], [2.48, 5.56, 25.87], [0.27, 4.61, 25.5], [-1.13, 10.28, 36.23], [1.3, 9.42, 35.74], [0.09, 8.14, 34.13], [-1.13, 10.31, 33.78], [-2.3, 9.01, 32.06], [0.08, 8.15, 31.71], [0.12, 9.87, 29.98], [-2.24, 9.02, 29.64], [1.34, 7.72, 27.93], [0.22, 9.92, 27.56], [-0.93, 8.59, 25.88], [-3.16, 7.71, 25.57]], "largest_force_eV_per_A": 0.029}, "run_times": ["structure search with the learned potential PET-MAD and D3 (220 atoms): 177 s on 16 vCPUs (Intel Xeon).", "r²SCAN+rVV10 relaxation of a slab in our DFT code, 3 runs (60 to 220 atoms): 77 to 523 s each on 16 vCPUs (AMD EPYC).", "r²SCAN+rVV10 single point of a slab in our DFT code (220 atoms): 344 s on 60 vCPUs (Intel Xeon).", "r²SCAN+rVV10 single point of a slab in our DFT code, 2 runs (60 to 160 atoms): 43 to 191 s each on 16 vCPUs (AMD EPYC)."]}